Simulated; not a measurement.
{"formula": "Na2Pb3ThSe6", "space_group": "C2/m", "property": "band gap", "method": {"name": "HSE06, without phonons or spin–orbit coupling, but for the values that name the coupling", "program": "dft", "known_error": "In our tests on 56 compounds of Tl, Pb or Bi, HSE06 without spin–orbit coupling missed the measured gap by 0.5 eV on average, and was usually too wide."}, "notes": ["The change that spin–orbit coupling makes to the gap is from HSE06 made self-consistent with it.", "In our tests on 16 gaps under 4 eV, HSE06 with the coupling was 0.2 eV narrower than measured on average, and it can be 1 eV narrower in an ionic crystal.", "Coordinates of k are in the reciprocal axes of the conventional cell."], "structure": {"cell": {"a": 7.393, "b": 12.782, "c": 7.5, "beta": 108.84}, "sites": [["Na", "4g", 0, 0.1673, 0], ["Pb", "2c", 0, 0, 0.5], ["Pb", "4h", 0, 0.3339, 0.5], ["Th", "2b", 0, 0.5, 0], ["Se", "4i", 0.261, 0, 0.2454], ["Se", "8j", 0.24, 0.3402, 0.2363]], "relaxed_in": "r²SCAN+rVV10", "starting_structure": "a calculated one from the Alexandria database"}, "values": {"band_gap_eV": 2.24, "gap_type": "direct", "valence_top_at": "zone-boundary point k = (0, 0, 0.5)", "conduction_bottom_at": "zone-boundary point k = (0, 0, 0.5)", "least_direct_gap_eV": 2.24, "band_gap_with_spin_orbit_eV": 1.8, "least_direct_gap_with_spin_orbit_eV": 1.8}, "ground_state": {"method": "r²SCAN+rVV10", "program": "dft", "energy_above_hull_meV_per_atom": 11, "band_gap_eV": 2.04, "band_gap_with_spin_orbit_eV": 1.59, "magnetic_order": "none"}, "run_times": {"this_property": ["HSE06 single point with band energies (12 atoms, 3×3×3 k-mesh, bands at 8 k-points): 28 s on 16 vCPUs (Intel Xeon).", "HSE06 single point (12 atoms, 18 k-points): 9 s on 16 vCPUs (Intel Xeon).", "HSE06+SOC single point (12 atoms, 18 k-points): 4.2 min on 16 vCPUs (Intel Xeon).", "Together these used 76 vCPU-minutes."]}}